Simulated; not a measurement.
{"formula": "LiBe2PH2", "space_group": "P2_1/m", "property": "effective masses", "method": {"name": "r²SCAN without spin–orbit coupling or phonons, as the bare bands' conductivity masses, averaged over each edge's carriers at 300 K", "program": "The DFT code and BoltzTraP2 26.3.1", "known_error": "In our tests against HSE06 with spin–orbit coupling, r²SCAN's mean masses were 8% off for the electrons of 12 semiconductors and 13% off for the holes of nine, which were mostly too light."}, "notes": ["A carrier's mass is the harmonic mean over directions.", "The distance to the next band is the least at one k-point, among the states within 0.1 eV of the edge.", "Coordinates of k are in the reciprocal axes of the conventional cell.", "The remaining notes are on the crystal's structure and ground state.", "The gap in r²SCAN is typically 20 to 30% too narrow, by our tests."], "values": {"electron_mass_mₑ": 0.72, "electron_masses_by_direction_mₑ": {"along b": 0.49, "at 6° from a": 0.64, "at 6° from the normal to the ab plane": 1.8}, "electron_density_of_states_mass_mₑ": 1.8, "effective_density_of_conduction_states_at_300_K_per_cm3": 6.2e+19, "conduction_bottom_at": "near k = (0, 0.21, 0.5)", "distance_to_the_next_conduction_band_eV": 0.48, "hole_mass_mₑ": 0.98, "hole_masses_by_direction_mₑ": {"along c": 0.58, "normal to the bc plane": 1.2, "along b": 2.1}, "hole_density_of_states_mass_mₑ": 1.0, "effective_density_of_valence_states_at_300_K_per_cm3": 2.7e+19, "valence_top_at": "zone-boundary point k = (0.5, 0, −0.5)", "distance_to_the_next_valence_band_eV": 0.13}, "structure": {"cell": {"a": 5.862, "b": 4.269, "c": 6.315, "beta": 116.87}, "sites": [["Li", "2e", 0.009, 0.25, 0.3212], ["Be", "4f", 0.3628, 0.0003, 0.0968], ["P", "2e", 0.2776, 0.25, 0.7698], ["H", "2e", 0.3438, 0.25, 0.2537], ["H", "2e", 0.8271, 0.25, 0.9403]], "relaxed_in": "r²SCAN", "starting_structure": "a calculated one from the Alexandria database"}, "ground_state": {"method": "r²SCAN", "program": "dft", "energy_above_hull_meV_per_atom": 0, "magnetic_order": "none"}, "run_times": {"this_property": ["r²SCAN single point with band energies, 2 runs (12 atoms, 72 k-points): 9 s (bands at 1 k-point) and 15 s (bands at 112 k-points) on 4 vCPUs (Intel Xeon).", "r²SCAN single point with band energies, 4 runs (12 atoms, 72 k-points): from 5 s (bands at 263 k-points) to 7 s (bands at 289 k-points) on 16 vCPUs, summing to 23 s.", "BoltzTraP2, band interpolation and Boltzmann transport (12 atoms, 5 bands, 624 irreducible k-points): 12 s on 4 vCPUs (AMD EPYC).", "Together these used 8.5 vCPU-minutes."]}}